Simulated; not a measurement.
{"formula": "MgMoN2", "space_group": "P6_3/mmc", "property": "point defect", "of": {"defect": "Mo on N's site"}, "method": {"name": "r²SCAN supercell at one k-point, searched from several starting structures in PBEsol, corrected for its size, and set against HSE06's band edges", "program": "VASP 6.6.1, with our DFT code for the band edges and the permittivity, and pydefect 0.10.1 for the correction", "known_error": "This sort of defect wasn't checked systematically, but donors' levels deeper than 0.1 eV were 0.4 eV from measured ones on average, and anion vacancies' 0.6 eV; formation energies were 0.5 eV off for Schottky and Frenkel pairs, nearly all in halides, and a like calculation of neutral oxygen vacancies was 0.8 eV off."}, "notes": ["Charges from +2 to −3 were calculated, in a supercell of 96 atoms whose images lie 10.1 Å apart. There, at one mean-value k-point, away from Γ, VASP relaxed 21 defect structures with PBEsol, and then, with r²SCAN, the best at each charge that the defect held. A relaxation stops, often at its first step in the second functional, once it is predicted to gain under 4 meV more in the first or 8 meV in the second, and that gain is counted. One that runs out of steps may have up to 50 meV left. The size correction (after Kumagai and Oba) uses a static permittivity of 11.0 to 17.3 by axis.", "N₂ is taken as no richer than at 1000 K and 1 bar, and all else is at 0 K.", "Each charge's spin was chosen in PBEsol, at a k-point that splits degenerate levels, so a higher one may be the true one. Only the nearest neighbours are listed, so longer bonds may be left out."], "caution": "Some of these results are doubtful; see the notes after them.", "values": {"host_band_gap_eV": 1.24, "stable_charges": null, "transition_levels": [{"charges": "+1/0", "above_valence_band_eV": null, "below_conduction_band_eV": null}, {"charges": "0/-1", "above_valence_band_eV": null, "below_conduction_band_eV": null}, {"charges": "-1/-2", "above_valence_band_eV": 1.16, "below_conduction_band_eV": 0.08}], "formation_energy_with_fermi_level_at_valence_band_top_eV": {"+2": 10.8, "+1": null, "0": 10.89, "-1": 11.49, "-2": 12.65, "-3": 14.38}, "formation_energy_with_fermi_level_in_mid_gap_eV": null, "growth_for_these_energies": {"favours_the_defect": "most", "chemical_potentials_from_elements_at_0_K_eV": {"Mo": 0.0, "N": -2.04}, "in_equilibrium_with": ["elemental Mo", "solid Mg₃N₂ from the Materials Project"]}, "opposite_growth": {"chemical_potentials_from_elements_at_0_K_eV": {"Mo": -1.35, "N": -1.03}, "in_equilibrium_with": ["N₂ gas at 1000 K and 1 bar", "solid Mg₃N₂ from the Materials Project"], "adds_to_formation_energy_eV": 2.37}, "unpaired_electrons": {"+1": 2, "0": 1, "-1": 0, "-2": 1}, "capture_of_a_carrier": {"charge_before": 0, "captures": "electron", "zero_phonon_line_eV": 0.63, "relaxation_energy_eV": 0.14, "mean_phonon_energy_meV": 63, "huang_rhys_factor": 2.2, "classical_barrier_to_nonradiative_capture_eV": 0.45, "emission_peak_if_radiative_eV": 0.5, "emission_width_at_300_K_eV": 0.24}}, "structure": {"cell": {"a": 2.909, "c": 10.527}, "sites": [["Mg", "2a", 0, 0, 0], ["Mo", "2c", "1/3", "2/3", 0.25], ["N", "4f", "1/3", "2/3", 0.6275]], "relaxed_in": "r²SCAN", "starting_structure": "a measured one from the Crystallography Open Database"}, "ground_state": {"method": "r²SCAN", "program": "our DFT code", "energy_above_hull_meV_per_atom": 0, "magnetic_order": "none"}, "notes_on_the_results": {"notes": ["Aligned by the mean electrostatic potential, HSE06's valence-band top lies 0.35 eV below r²SCAN's, and its conduction-band bottom 0.05 eV above r²SCAN's, whose gap is 0.84 eV with the supercell's settings. Unless it is said below, a deep level stays put while those edges move, so its depth changes by that edge's shift.", "At a charge of +1, with two unpaired electrons and 63% of the atoms' spin on one Mo, it has 3 Mg at 2.20 to 2.57 Å, 3 Mo at 2.31 to 2.72 Å and 2 N at 2.31 Å, where N had 3 Mo at 2.12 Å, 3 Mg at 2.15 Å and 1 N at 2.58 Å, and lies 0.6 Å off the site. At a charge of 0, with one unpaired electron and 52% of the atoms' spin on one Mo, it has 3 Mg at 2.23 to 2.64 Å, 3 Mo at 2.23 to 2.72 Å and 3 N at 2.26 to 2.76 Å, where N had 3 Mo at 2.12 Å, 3 Mg at 2.15 Å and 1 N at 2.58 Å, and lies 0.7 Å off the site. At a charge of −1, it has 2 Mo at 2.20 Å, 3 Mg at 2.23 to 2.63 Å and 3 N at 2.28 to 2.76 Å, where N had 3 Mo at 2.12 Å, 3 Mg at 2.15 Å and 1 N at 2.58 Å, and lies 0.7 Å off the site. At a charge of −2, with one unpaired electron and 57% of the atoms' spin on two Mo, it has 3 Mo at 2.20 to 2.67 Å, 3 Mg at 2.26 to 2.64 Å and 3 N at 2.28 to 2.67 Å, where N had 3 Mo at 2.12 Å, 3 Mg at 2.15 Å and 1 N at 2.58 Å, and lies 0.8 Å off the site.", "At a charge of −3 it or the atoms near it can rearrange, but the best such structure that was found misses being stable by 0.49 eV where it comes nearest: it has 3 Mo at 2.19 to 2.66 Å, 3 Mg at 2.27 to 2.65 Å and 3 N at 2.28 to 2.61 Å, where N had 3 Mo at 2.12 Å, 3 Mg at 2.15 Å and 1 N at 2.58 Å, and lies 0.8 Å off the site.", "At a charge of 0 the defect can capture an electron from the conduction-band bottom, which frees 0.63 eV. The atoms then move, by 0.8 amu^½ Å in mass-weighted distance, and give 0.14 eV to phonons, so the emission peaks at 0.50 eV. Of that relaxation, 0.03 eV is the correction for the cell's size, mostly for the ions' polarisation beyond it. The motion and its forces are only those within the cell. By the forces that set off that motion, the phonons' mean energy is 63 meV, and so the Huang–Rhys factor is 2.2. That makes the band 0.22 eV wide at half its height in the cold, and 0.24 eV at 300 K. The two states' parabolas cross 0.45 eV up, which is the classical barrier to capture without light. Any error in HSE06's gap passes into these energies. Stiff modes rule the phonons' mean energy, so the Huang–Rhys factor is a lower bound. In our tests in GaN, this method's emission peaks were 0.15 to 0.9 eV too low.", "Where Mo has a partly filled d or f shell, its levels are less sure, since r²SCAN misplaces such a shell. That near the conduction-band bottom, and at so high a charge, (−1/−2) may not lie in the gap at all, given the error of the correction for the cell's size.", "A separate search, for the crystal's doping limits, found this defect lower, with a formation energy at the valence-band top of 10.06 eV at a charge of +1. So which charges are stable isn't settled, nor is any level or energy that this undercuts.", "These numbers aren't settled, and are only for information. The charges that came out stable are +1, 0, −1 and −2. With the Fermi level at the valence-band top, the formation energy came out at 10.47 eV at a charge of +1. Counted from the valence-band top, the runs put the level (+1/0) at 0.42 eV and the level (0/−1) at 0.61 eV. In mid-gap the formation energy came out at 10.87 eV.", "The remaining notes are on the crystal's structure and ground state.", "At its size, the gap in r²SCAN is typically 20 to 40% too narrow, by our tests, and can be under half the real one."]}, "run_times": {"this_property": ["Our DFT code, r²SCAN single point (8 atoms, 192 k-points): 4 s on 4 vCPUs (AMD EPYC).", "Our DFT code, HSE06 single point with band energies (8 atoms, 243 k-points, bands at 1 k-point): 13 s on 16 vCPUs (AMD EPYC).", "Our DFT code, HSE06 single point (8 atoms, 243 k-points): 11 s on 16 vCPUs (AMD EPYC).", "Our DFT code, r²SCAN single point with band energies (8 atoms, 300 k-points, bands at 4 k-points): 5 s on 4 vCPUs (AMD EPYC).", "Our DFT code, r²SCAN DFPT Γ-point phonons, permittivity and Born charges with their ground state (8 atoms, 243 k-points, 243-point k-mesh for the density and further k-points of its own for the field's response): 12 s on 16 vCPUs (AMD EPYC).", "pydefect, finite-size charge corrections, 31 runs: 2 to 4 s each on 4 vCPUs, summing to 76 s.", "Its runs, timed or not, include those on the perfect crystal, and any on an element, but not those behind its hull of competing phases."]}}